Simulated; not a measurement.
{"film": "amorphous In–Ga–Zn oxide (In:Ga:Zn = 2:1:3)", "defect": "an oxygen vacancy", "method": "Plane-wave PAW DFT in VASP 6.6.1, with the potentials In_d, Ga_d_GW, Zn, O and H, at 450 eV, in a periodic amorphous cell of about 72 metal atoms, made self-consistent at the one k-point (¼, ¼, ¼). Each run begins with a rough one in PBEsol, which in a charged cell gives a BRMIX warning, as it starts from neutral atoms. Every run is a single point at a structure that r²SCAN relaxed in our DFT code, in a cell that a learned potential had quenched. A defect's structure is a minimum from a search about one site. It needn't be the lowest there, nor its charge the stable one. The cell has one defect for about 100 O, and a uniform background cancels any charge. Its O are matched to the perfect film's by the least movement, which also names any vacant site, and a distance from the defect is from the nearest of that site and its H. The O K edge is the absorption of X-rays by one O's 1s electron, in the dipole approximation, as the mean of three polarisations. The cell is made self-consistent, without spin, with a whole 1s electron or half of one taken from that O and from the cell, in the meta-GGA r²SCAN or LAK. With that density held, the empty levels are found at four special k-points. A line's energy is its level, plus the cost in total energy of the whole hole in the same functional, plus one constant for each method, which puts crystalline ZnO's highest peak at 537.6 eV, the median of seven published spectra, which span 1.1 eV. Lines are Gaussians, 1 eV wide at half height, and there are no vibrations or excitations of a second electron. Everything is for 528 to 548 eV. The edge is where the cross-section first reaches 0.25 Mb, the mean energy is weighted by it, and a peak is a maximum that stands out by 3% of the highest. An initial-state shift is the depth of r²SCAN's 1s level with no hole, less the mean in the perfect cell. For that, the levels of the half of the atoms that lie furthest from the defect are aligned with the perfect cell's. The O is the hydroxyl's, or at a vacancy the one within 4 Å whose level the vacancy changes most, up or down. It's compared with the O at the same site of the perfect film. A film's spectrum would be the mean over all its O. The initial-state shifts aren't corrected for the charged defect's periodic images or background. In, Ga and Zn count as bonded to O within 2.65, 2.35 and 2.5 Å, and to H within 2.45, 2.2 and 2.25, and H to O within 1.3.", "film's_making": "The film is modelled by 7 cubic, periodic and stoichiometric cells of 162 atoms, with no surface and no hydrogen of their own. A learned potential cooled each from a melt, at 10 K/ps from 1,900 to 700 K, at no pressure. 3 more of this film's cells were dropped for beginning to crystallise. r²SCAN relaxed the cells to zero pressure, though a cube keeps a shear stress of about 1 GPa, and aged them: it put a vacancy (neutral, and +2) or a proton at each O, or a hydride beside each metal atom, relaxed, undid that and relaxed again, and kept any form that was over 0.04 eV lower with no O–O or metal–metal bond. A wider search can still find lower ones. A sputtered or ALD film isn't made so, and its structure may differ.", "known_errors": "At three sites in r²SCAN with a whole hole, a 3×3×3 mesh in place of the four k-points changed the cross-section by 1% on average, and moved the edge and peaks by at most 0.1 eV, though a faint peak can come or go. No larger cell was tried, and no second code has repeated a spectrum.", "lab_check": "Six measured peaks of crystalline β-Ga₂O₃, In₂O₃ and Mg(OH)₂ were compared with our nearest ones. On the scale that we had fixed beforehand, from the highest peaks of ZnO and MgO, r²SCAN's with a whole hole were 1.0 eV off on average, or 30% of the peaks' spacing, which misses our bar of 15%. That matched different peaks of MgO, so after seeing the spectra we set the scale here on ZnO alone. On it the miss is 0.5 eV (15%) with a whole hole in either functional, which is no fresh test. Half a hole does as well on the oxides, but gives no separate first peak in the hydroxide. The heights weren't checked, and we found no measured spectrum of a film like these or of a defect.", "series": "O K edges: oxygen vacancies in amorphous In–Ga–Zn oxide (In:Ga:Zn = 2:1:3)", "cell": {"name": "cell 2, site 126", "atoms_with_no_defect": "In24 Ga12 Zn36 O90", "side_Å": 12.63, "film's_density_g/cm³": 6.06}, "charge": "+2", "metals_about_the_vacant_site_in_the_perfect_film": "InGaZn2", "atoms_within_4_Å_of_the_defect_or_described_below,_by_their_numbers_in_this_cell,_xyz_in_Å": "the vacant site: 0.00 0.00 0.00; Zn 36: -1.62 0.20 1.34; Zn 38: 0.87 1.94 0.53; O 87: 0.51 1.58 -1.46; In 3: 1.48 -1.72 0.65; O 145: -0.20 1.36 2.05; Ga 26: 1.07 -0.17 -2.28; O 148: 2.13 -1.11 -1.12; O 85: -0.40 -2.62 0.21; O 100: -2.59 -0.54 -0.21; O 135: 2.53 0.87 0.93; O 127: 0.70 -1.49 2.51; In 8: -1.83 -1.95 -1.45; O 105: -0.21 -1.52 -2.64; Ga 31: -1.16 2.55 -2.01; Zn 64: 0.57 0.19 3.47; O 81: -2.34 -1.29 2.40; O 143: -2.84 1.76 1.42; Zn 55: -1.11 -2.81 2.09; O 114: -2.60 1.53 -2.31; O 133: -1.30 3.64 -0.55; Zn 71: 3.59 1.46 -0.63", "about_this_form": ["A wider search in r²SCAN has since found a lower form at this site and charge."], "O": "atom 87", "is": "the most changed O within 4 Å", "neighbours_(and_how_many_O_each_metal_has)": "Ga at 2.01 Å (4 O), Ga at 2.01 Å (4 O), Zn at 2.06 Å (4 O), Zn at 2.14 Å (4 O)", "from_the_defect_Å": 2.21, "in_the_perfect_film": "Ga at 1.93 Å (4 O), Zn at 1.97 Å (4 O), Ga at 2.01 Å (5 O), Zn at 2.19 Å (5 O)", "moved_from_there_Å": 0.32, "initial-state_shift_in_r²SCAN_eV": 1.27, "of_which_the_change_from_the_perfect_film_eV": 0.84, "absorption_in_the_perfect_film": {"cross-section_in_Mb_at_every_0.5_eV_from_528_eV": {"r²SCAN, whole hole": "0.00 0.00 0.00 0.00 0.00 0.00 0.01 0.02 0.07 0.17 0.33 0.59 1.05 1.60 1.75 1.34 0.91 0.73 0.63 0.60 0.61 0.60 0.63 0.70 0.59 0.45 0.40 0.37 0.32 0.31 0.33 0.32 0.31 0.31 0.35 0.39 0.39 0.40 0.43 0.47 0.49", "r²SCAN, half a hole": "0.00 0.00 0.00 0.00 0.00 0.01 0.03 0.06 0.11 0.19 0.28 0.45 0.82 1.38 1.73 1.52 1.19 0.99 0.87 0.87 0.86 0.80 0.88 0.89 0.73 0.62 0.53 0.43 0.39 0.41 0.40 0.37 0.35 0.39 0.43 0.43 0.43 0.44 0.50 0.55 0.54", "LAK, whole hole": "0.00 0.00 0.00 0.00 0.00 0.00 0.01 0.03 0.08 0.18 0.35 0.62 1.09 1.59 1.66 1.24 0.85 0.68 0.59 0.58 0.59 0.57 0.60 0.66 0.57 0.43 0.39 0.36 0.31 0.29 0.32 0.32 0.30 0.30 0.34 0.38 0.38 0.38 0.41 0.46 0.49"}, "peaks_in_eV_(and_Mb)": {"r²SCAN, whole hole": "534.8 (1.77), 539.5 (0.70)", "r²SCAN, half a hole": "535.0 (1.73), 539.3 (0.91)", "LAK, whole hole": "534.8 (1.71), 539.5 (0.66)"}, "edge_eV": {"r²SCAN, whole hole": 532.78, "r²SCAN, half a hole": 532.85, "LAK, whole hole": 532.74}, "mean_energy_eV": {"r²SCAN, whole hole": 538.61, "r²SCAN, half a hole": 538.87, "LAK, whole hole": 538.58}}, "absorption_with_the_defect": {"cross-section_in_Mb_at_every_0.5_eV_from_528_eV": {"r²SCAN, whole hole": "0.00 0.00 0.00 0.00 0.00 0.00 0.00 0.01 0.05 0.16 0.37 0.69 1.08 1.51 1.81 1.73 1.30 0.95 0.81 0.68 0.58 0.53 0.51 0.52 0.46 0.37 0.33 0.29 0.24 0.21 0.23 0.25 0.26 0.25 0.25 0.29 0.32 0.32 0.32 0.37 0.44", "r²SCAN, half a hole": "0.00 0.00 0.00 0.00 0.00 0.00 0.01 0.04 0.11 0.21 0.36 0.54 0.78 1.15 1.63 1.92 1.75 1.49 1.24 1.01 0.87 0.77 0.76 0.75 0.62 0.51 0.44 0.34 0.28 0.28 0.30 0.30 0.28 0.28 0.32 0.36 0.35 0.33 0.37 0.45 0.49", "LAK, whole hole": "0.00 0.00 0.00 0.00 0.00 0.00 0.00 0.02 0.06 0.17 0.39 0.72 1.11 1.52 1.76 1.67 1.25 0.91 0.77 0.63 0.53 0.50 0.49 0.50 0.45 0.37 0.32 0.28 0.24 0.21 0.22 0.24 0.25 0.25 0.24 0.27 0.31 0.31 0.32 0.36 0.44"}, "peaks_in_eV_(and_Mb)": {"r²SCAN, whole hole": "535.1 (1.83)", "r²SCAN, half a hole": "535.5 (1.92)", "LAK, whole hole": "535.1 (1.78)"}, "edge_eV": {"r²SCAN, whole hole": 532.76, "r²SCAN, half a hole": 532.65, "LAK, whole hole": 532.72}, "mean_energy_eV": {"r²SCAN, whole hole": 538.02, "r²SCAN, half a hole": 538.3, "LAK, whole hole": 537.97}}, "change_from_the_perfect_film_eV": {"edge": {"r²SCAN, whole hole": -0.02, "r²SCAN, half a hole": -0.2, "LAK, whole hole": -0.02}, "mean energy": {"r²SCAN, whole hole": -0.59, "r²SCAN, half a hole": -0.57, "LAK, whole hole": -0.61}}, "run_times": ["r²SCAN ground state, with core levels and field gradients, in VASP, 2 runs (161 to 162 atoms): 579 to 1,687 s each on 16 vCPUs (Intel Xeon).", "r²SCAN single point with a core hole, and its absorption at that density, in VASP, 2 runs (161 to 162 atoms): 924 to 2,440 s each on 16 vCPUs (AMD EPYC).", "r²SCAN single point with half a core hole, and its absorption at that density, in VASP, 2 runs (161 to 162 atoms): 2,512 to 2,683 s each on 16 vCPUs (AMD EPYC).", "LAK single point with a core hole, and its absorption at that density, in VASP, 2 runs (161 to 162 atoms): 1,403 to 2,154 s each on 16 vCPUs (AMD EPYC).", "LAK ground state, with core levels and field gradients, in VASP, 2 runs (161 to 162 atoms): 448 to 939 s each on 16 vCPUs (AMD EPYC)."]}